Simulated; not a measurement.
{"formula": "K2YNpS4", "space_group": "P2/m", "property": "relaxed structure and formation energy", "method": {"name": "r²SCAN+rVV10", "program": "dft", "known_error": "On compounds of Pa to Cm in our tests, with or without rVV10, it missed over 50 measured formation enthalpies by 0.07 to 0.08 eV per atom and 147 volumes by 2.2% on average."}, "notes": ["A learned potential took the relaxation's first steps, and DFT finished it. No distortion of lower symmetry was looked for, except any that an order of spins or orbitals brings, so the crystal may be unstable against one.", "In our tests the cohesive energies of 22 transition metals missed by 0.4 eV per atom on average, and a compound carries its elements' errors in proportion.", "In our tests the cohesive energies of Th to Cm missed by up to 1 eV per atom.", "A label such as K1 counts that element's sites, in the structure's order.", "The formation energy is relative to bcc K, hcp Y (ferromagnetic in r²SCAN+rVV10, unlike the real metal; the moments lower that metal by about 40 meV per Y atom), α-Np and orthorhombic S₈.", "A partly filled 5f shell has several states in r²SCAN, and a calculation can end in one that is up to 0.1 eV per atom above the lowest, with another gap and another ranking of the magnetic orders.", "The moments on neptunium are the spins alone, without the orbital moment, which opposes the spin and is usually as large or larger. The real moments on neptunium, and their order, may be quite different, or they may vanish.", "Neptunium has no stable isotope, so this crystal is radioactive.", "r²SCAN+rVV10 can choose the wrong magnetic order, or give one to a crystal that really has none."], "values": {"formation_energy_eV_per_atom": -2.072, "cohesive_energy_eV_per_atom": 5.0, "band_gap_eV": 0.68, "gap_is_direct": true, "least_direct_gap_eV": 0.68, "density_g_per_cm3": 4.21, "volume_Å3_per_atom": 26.27, "magnetic_order": "antiferromagnetic", "kind_of_order_is_decided_in_this_method": true, "net_moment_μB_per_formula_unit": 0.0, "dimensions_of_bonding": 3, "is_polar": false, "nearest_neighbours_Å": {"Y–S": 2.76, "Np–S": 2.81, "K–S": 3.16}, "neighbours": {"K1": "6 S at 3.16 Å [KS₆ octahedron, angles 79 to 101°]", "K2": "6 S (4 at 3.20 and 2 at 3.21 Å) [KS₆ octahedron, angles 79 to 101°]", "Y": "6 S (2 at 2.76 and 4 at 2.77 Å) [YS₆ octahedron, angles 85 to 95°]", "Np": "6 S (4 at 2.81 and 2 at 2.82 Å) [NpS₆ octahedron, angles 85 to 95°]", "S1": "2 Y at 2.77 Å, 1 Np at 2.82 Å and 3 K (1 at 3.16 and 2 at 3.20 Å)", "S2": "1 Y at 2.76 Å, 2 Np at 2.81 Å and 3 K (2 at 3.16 and 1 at 3.21 Å)"}}, "structure": {"cell": {"a": 7.087, "b": 4.087, "c": 7.628, "beta": 107.99}, "sites": [["K", "1a", 0, 0, 0], ["K", "1e", 0.5, 0.5, 0], ["Y", "1f", 0, 0.5, 0.5], ["Np", "1g", 0.5, 0, 0.5], ["S", "2m", 0.2295, 0, 0.7051], ["S", "2n", 0.2585, 0.5, 0.2934]], "relaxed_in": "r²SCAN+rVV10", "before_relaxation": {"source": "a calculated one from the Alexandria database", "space_group": "P2/m", "cell": {"a": 7.078, "b": 4.084, "c": 7.734, "beta": 107.85}, "sites": [["K", "1a", 0, 0, 0], ["K", "1e", 0.5, 0.5, 0], ["Y", "1f", 0, 0.5, 0.5], ["Np", "1g", 0.5, 0, 0.5], ["S", "2m", 0.2316, 0, 0.7028], ["S", "2n", 0.2653, 0.5, 0.2991]]}}, "notes_on_the_results": {"notes": ["Through its 6 S, Y shares edges with 2 Y and 4 Np. Through its 6 S, Np shares edges with 4 Y and 2 Np. That count leaves out K.", "No energy above the hull was calculated in this method.", "Its gap is called direct or indirect in the zone of the magnetic cell, which is twice as large as the crystal's primitive cell and folds its bands. r²SCAN puts the filled 5f levels of neptunium too high and the empty ones too low, so the real gap may be much wider than r²SCAN's.", "The gap can differ in other magnetic orders that lie close in energy.", "The f electrons can settle in several states here, and a plain start needn't reach the lowest. So after a first relaxation and search of the magnetic orders, the DFT code searched for it, on coarse settings and with no symmetry imposed. The r²SCAN+rVV10 structure and order were then found again, starting from that search's orbitals. A lower state may still exist, as in a larger cell. Each search of the orbitals was also tried with a negligible U, of 10⁻⁶ eV, which can change where it ends. The crystal isn't compared with competing phases, since their orbitals weren't searched in that way. The ground state wasn't run with spin–orbit coupling."]}, "run_times": {"relaxation_and_ground_state": ["The learned potential PET-OMat, first guess at the structure, which DFT may not use (8 atoms): 15 s on 4 vCPUs (AMD EPYC).", "r²SCAN+rVV10 single point, 25 runs (spin-polarised): from 25 s (8 atoms, 50 k-points) to 4.0 min (16 atoms, 100 k-points) on 4 vCPUs (Intel Xeon), summing to 38 min.", "r²SCAN+rVV10 single point, 12 runs (spin-polarised): from 18 s (16 atoms, 48 k-points, light settings) to 2.8 min (16 atoms, 96 k-points) on 16 vCPUs, summing to 12 min.", "r²SCAN+rVV10 relaxation, 3 runs (spin-polarised): from 85 s (16 atoms, 48 k-points, 2 steps) to 3.2 min (8 atoms, 200 k-points, 5 steps) on 16 vCPUs (Intel Xeon), summing to 6.9 min.", "r²SCAN+rVV10 relaxation (8 atoms, 96 k-points, spin-polarised, 4 steps): 2.2 min on 4 vCPUs (Intel Xeon).", "r²SCAN+rVV10 search for the lowest filling of the orbitals, 6 runs (spin-polarised, light settings): from 40 s (8 atoms, 12 k-points) to 2.2 min (16 atoms, 6 k-points) on 4 vCPUs (Intel Xeon), summing to 7.3 min.", "r²SCAN+rVV10 single point with band energies (16 atoms, 100 k-points, bands at 101 k-points, spin-polarised): 69 s on 16 vCPUs (Intel Xeon).", "r²SCAN+rVV10 single point with band energies (16 atoms, 100 k-points, bands at 25 k-points, spin-polarised): 3.7 min on 4 vCPUs (Intel Xeon).", "Together these used 8.8 vCPU-hours."]}}